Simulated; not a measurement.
{"formula": "Sc3IrZn3Ge2", "space_group": "P-62m", "property": "surface energy and work function", "of": {"face": "(1 0 -1 0)", "termination": "Sc, with Ge at 0.43 Å beneath it as cut"}, "method": {"name": "r²SCAN on a slab", "program": "dft", "known_error": "In our r²SCAN tests, work functions were 0.2 eV too low on average and up to 0.7 (37 faces of 16 crystals), and five elements' mean surface energies within 21% of measurement; compounds' are untested."}, "notes": ["The surface stress is rough: in our test on one face of a metal, it went from 0.8 to 1.9 N/m with the mesh and the thickness.", "The cut breaks 14.9 Sc–Ge (2.85 Å), 14.9 Sc–Sc (3.49 Å), 14.9 Sc–Zn (3.08 Å) and 7.4 Zn–Ge (2.57 Å) bonds per nm², for the two new faces together.", "The slab is bare and stoichiometric. A learned potential (PET-OMat) chose its cut and starting positions, from which r²SCAN relaxed it. A reconstruction may have been missed, and no other thickness was tried.", "The values leave out spin–orbit coupling."], "values": {"surface_energy_J_per_m2": 1.44, "work_function_eV": 3.53, "tensile_surface_stress_averaged_over_directions_N_per_m": 0.7, "outer_atoms_move_out_from_slab_middle_A": {"Sc": -0.17}}, "structure": {"cell": {"a": 6.646, "c": 4.047}, "sites": [["Sc", "3f", 0.4088, 0, 0], ["Ir", "1a", 0, 0, 0], ["Zn", "3g", 0.7581, 0, 0.5], ["Ge", "2d", "1/3", "2/3", 0.5]], "relaxed_in": "r²SCAN", "starting_structure": "a guess, made by putting other elements into another crystal's structure, and relaxing or resizing it with learned potentials", "slab": {"atoms": 27, "thickness_A": 17.3, "surface_cell": {"a": 4.05, "b": 6.65, "gamma": 90.0}}}, "ground_state": {"method": "r²SCAN", "program": "dft", "energy_above_hull_meV_per_atom": 0, "magnetic_order": "none"}, "run_times": {"this_property": ["The learned potential PET-OMat, first guess at the structure, which DFT may not use (9 atoms): 6 s on 4 vCPUs (AMD EPYC).", "The learned potential PET-OMat, screening and relaxations of candidate slabs, 3 runs (at most 112 atoms): from 24 s (1 face) to 5.6 min (11 faces) on 16 vCPUs (AMD EPYC), summing to 6.8 min.", "r²SCAN relaxation in a fixed cell, 3 runs (cell with vacuum): from 10 s (27 atoms, 36 k-points, 4 steps) to 78 s (36 atoms, 36 k-points, 5 steps) on 16 vCPUs, summing to 2.2 min.", "r²SCAN single point, 3 runs (cell with vacuum): from 28 s (27 atoms, 81 k-points) to 75 s (36 atoms, 70 k-points) on 16 vCPUs (Intel Xeon), summing to 2.5 min.", "r²SCAN single point, 3 runs (9 atoms): from 28 s (1,377 k-points) to 98 s (1,512 k-points) on 4 vCPUs (Intel Xeon), summing to 3.1 min.", "Together these used 3.3 vCPU-hours.", "These runs were for 3 cuts of its faces together."]}}